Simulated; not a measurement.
{"formula": "Rb4Ce3ScSe8", "space_group": "R-3m", "property": "magnetic ground state among collinear orders", "method": {"name": "r²SCAN+rVV10", "program": "dft", "known_error": "On compounds of Ce, Yb and the actinides in our tests, it told rightly whether a magnet has a net moment or is an antiferromagnet in 29 of 41, and gave moments to 30 of 43 that have no magnetic order. Its competing phases and elements may have used any of our builds. Put on one zero, their energies agreed within 0.13 meV per atom in nine of ten, but about one magnetic run in fifty ended in another state."}, "notes": ["The moments are spins alone, and a site's is that within a sphere whose radius is about 0.4 of its atom's shortest bond.", "r²SCAN leaves the 4f electron of trivalent Ce at the Fermi level, which can make an insulator a metal. A partly filled 4f shell has several states in r²SCAN, and a calculation can end in one that is up to 0.1 eV per atom above the lowest.", "Beside the open 4f shell of trivalent Ce, Eu or Yb, the gap in r²SCAN+rVV10 usually opens at the 4f levels, and was 4 to 8 times too narrow in our tests on five oxides.", "The moment on Ce is the spin alone, without the orbital moment, which opposes the spin and is usually larger."], "caution": "Some of these results are doubtful; see the notes after them.", "values": {"magnetic_order": "ferromagnetic", "kind_of_order_is_decided_in_this_method": false, "net_moment_μB_per_formula_unit": 3.0, "magnetisation_T": 0.069, "site_moments_μB": {"Ce": 1.01}, "list_of_orders": [{"order": "spins opposed in 2/3 of the Ce–Ce pairs at 4.30 Å and 1/3 at 8.26 Å", "energy_meV_per_magnetic_atom": -0.2}, {"order": "parallel spins", "energy_meV_per_magnetic_atom": 0}, {"order": "spins opposed in none of the Ce–Ce pairs at 4.30 Å and all at 8.26 Å", "energy_meV_per_magnetic_atom": 0.0}, {"order": "spins opposed in 2/3 of the Ce–Ce pairs at 4.30 Å and 2/3 at 8.26 Å", "energy_meV_per_magnetic_atom": 0.2}]}, "structure": {"cell": {"a": 8.594, "c": 23.644}, "sites": [["Rb", "3a", 0, 0, 0], ["Rb", "9e", 0.5, 0, 0], ["Ce", "9d", 0.5, 0, 0.5], ["Sc", "3b", 0, 0, 0.5], ["Se", "6c", 0, 0, 0.2354], ["Se", "18h", 0.1571, 0.8429, 0.5654]], "relaxed_in": "r²SCAN+rVV10", "starting_structure": "a calculated one from the Alexandria database"}, "ground_state": {"method": "r²SCAN+rVV10", "program": "dft", "energy_above_hull_meV_per_atom": 21}, "notes_on_the_results": {"notes": ["By their coarse meshes of k-points, the list's energies can be several meV off.", "The lowest orders that were compared lie within 1 meV per magnetic atom of each other, so in this method the crystal would order only below about 10 K, if at all, unless other pairs of spins couple more strongly.", "The magnetic order is undecided, since the lowest states are too close to rank with confidence. One of them has opposed spins and no net moment, and the values are for another.", "No state is clearly lower than this one, of those found from five collinear starts. The list's distances and energies, per Ce, are from rougher runs with fewer k-points, on the structure relaxed from parallel spins. With the full k-points, and relaxed only where that promised a gain, the best other state lies 0.2 meV per Ce lower. That is so slight that parallel spins are shown by convention. The gap depends on the order: in r²SCAN+rVV10 and on the same k-points, another state, with opposed spins and no net moment, has a gap that is 0.05 eV wider. The list leaves out the state without moments, which lies at +637."]}}